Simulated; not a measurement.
{"formula": "WAl5", "space_group": "P6_322", "property": "lattice thermal conductivity", "of": {"temperature_K": 300}, "method": {"name": "the phonons' Boltzmann equation with three-phonon, four-phonon and isotope scattering but none by electrons, and wave-like tunnelling between branches, on forces from r²SCAN", "program": "The DFT code, phono3py 4.13 and FourPhonon 1.3, with our own scripts for the force constants", "known_error": "In our test on six metals, against the lattice's part in published calculations that have the electrons' scattering, three came within 15% and three were about 2 to 4 times too high, and four carbides and nitrides that we checked for their high values were 4 to 9 times too high."}, "notes": ["The conductivity is a mean over directions, for the perfect lattice as it is at 0 K, whether or not that survives to this temperature.", "The force constants were fitted to the forces in 90 randomly displaced supercells, without the long-range forces of Born charges, which need a gap.", "In r²SCAN the crystal has no gap, or one of under 0.1 eV. Heat that electrons carry, which is most of a good metal's, is left out, and so is their scattering of phonons. In our test, InAs, InSb and black phosphorus, whose calculated gaps are under 0.1 eV, came within 13% of their measured conductivities. Cu, TiC and θ-TaN came within 15% of the lattice's part in published calculations that have that scattering, but W was 4 times as high. Al was about 2 to 3.5 times as high as published even without it.", "The strongest bonds set the cubic forces' share, which says little of a loosely held atom.", "The carriers' medians are weighted by the heat that each mode carries, and that of the free path needn't be the product of the other two. These medians follow whichever modes still carry the heat, so more scattering can raise them.", "Branches are counted from the lowest at each wavevector.", "The phonons' mesh has 847 wavevectors, and a listed mode's share of the heat is that of all its equivalent wavevectors together. The modes nearest Γ also stand for the longer waves that the mesh misses, so their shares, and those of the lowest frequencies, depend on the mesh.", "Tunnelling between branches is in the conductivity, and is left out of the shares of the heat and of the medians. Tunnelling isn't calculated again for any figure in grains, with one isotope or without four-phonon scattering.", "The grains' walls are taken to scatter every phonon.", "The heat capacity and the diffusivity too are the vibrations' alone.", "The supercells' electrons are smeared by 0.2 eV, which weakens any anomaly that comes from the Fermi surface.", "Wavevectors q are in the reciprocal axes of the conventional cell.", "The values leave out spin–orbit coupling."], "values": {"conductivity_W_per_m_K": 9.8, "conductivity_by_axis_W_per_m_K": {"a": 9.0, "b": 9.0, "c": 11}, "isotopically_pure_conductivity_W_per_m_K": 9.8, "conductivity_in_100_nm_grains_W_per_m_K": 6.3, "lattice_thermal_diffusivity_mm2_per_s": 4.1, "isochoric_heat_capacity_MJ_per_m3_K": 2.39, "heat_carriers": {"median_free_path_nm": 41, "median_speed_km_per_s": 3.7, "median_lifetime_ps": 11, "percent_of_heat_capacity_that_carries_half_the_heat": 1.1}, "frequency_below_which_heat_is_carried_cm-1": {"50%": 87, "90%": 272}, "percent_of_heat_by_frequency_cm-1": {"0 to 50": 24, "50 to 100": 36, "100 to 150": 19, "150 to 200": 3, "200 to 250": 6, "250 to 300": 7, "300 to 350": 4, "over 350": 1}, "percent_of_heat_by_branch": {"1": 21, "2": 24, "3": 25, "4": 3, "5": 5, "6": 1, "7 to 36": 21}, "modes_that_carry_the_most_heat": [{"branch": 3, "at": "q = (1/11, 0, 1/7)", "equivalent_wavevectors": 12, "frequency_cm-1": 62, "speed_km_per_s": 6.4, "lifetime_ps": 25, "percent_of_heat": 5.5}, {"branch": 2, "at": "q = (1/11, 0, 0)", "equivalent_wavevectors": 6, "frequency_cm-1": 32, "speed_km_per_s": 4.3, "lifetime_ps": 67, "percent_of_heat": 4.2}, {"branch": 3, "at": "q = (1/11, 0, 0)", "equivalent_wavevectors": 6, "frequency_cm-1": 48, "speed_km_per_s": 6.4, "lifetime_ps": 29, "percent_of_heat": 3.9}, {"branch": 2, "at": "q = (1/11, 0, 1/7)", "equivalent_wavevectors": 12, "frequency_cm-1": 39, "speed_km_per_s": 4.2, "lifetime_ps": 35, "percent_of_heat": 3.2}, {"branch": 1, "at": "q = (1/11, 0, 1/7)", "equivalent_wavevectors": 12, "frequency_cm-1": 38, "speed_km_per_s": 4.1, "lifetime_ps": 32, "percent_of_heat": 2.9}, {"branch": 3, "at": "q = (0, 0, 1/7)", "equivalent_wavevectors": 2, "frequency_cm-1": 39, "speed_km_per_s": 7.1, "lifetime_ps": 65, "percent_of_heat": 2.8}, {"branch": 1, "at": "q = (1/11, 0, 0)", "equivalent_wavevectors": 6, "frequency_cm-1": 30, "speed_km_per_s": 4.1, "lifetime_ps": 47, "percent_of_heat": 2.6}, {"branch": 3, "at": "q = (1/11, 0, 2/7)", "equivalent_wavevectors": 12, "frequency_cm-1": 88, "speed_km_per_s": 5.8, "lifetime_ps": 16, "percent_of_heat": 2.3}], "heat_capacity_weighted_anharmonic_linewidth_percent_of_frequency": 0.9, "cubic_forces_at_classical_thermal_displacements_percent_of_harmonic": 13, "four_phonon_percent_of_heat_carrying_phonons_scattering": 3, "tunnelling_percent_of_conductivity": 3}, "structure": {"cell": {"a": 4.869, "c": 8.831}, "sites": [["W", "2c", "1/3", "2/3", 0.25], ["Al", "2b", 0, 0, 0.25], ["Al", "2d", "1/3", "2/3", 0.75], ["Al", "6g", 0.6629, 0, 0]], "relaxed_in": "r²SCAN", "starting_structure": "a calculated one from the Materials Project"}, "ground_state": {"method": "r²SCAN", "program": "dft", "energy_above_hull_meV_per_atom": 0, "magnetic_order": "none"}, "notes_on_the_results": {"notes": ["The conductivity would be 3% higher without four-phonon scattering, and unchanged in the relaxation-time approximation.", "Our own correction for the longest sound waves, which phono3py's mesh samples poorly, gives 11% of the conductivity.", "A separate calculation of its harmonic spectrum, by frozen waves, found no imaginary mode at its own wavevectors."]}, "run_times": {"this_property": ["Drawing of randomly displaced supercells: 2 s on 4 vCPUs (Intel Xeon).", "r²SCAN single point, 94 runs: from 5 s (36 atoms, 3×3×3 k-mesh) to 52 s (48 atoms, 30 k-points) on 16 vCPUs, summing to 21 min.", "phono3py and FourPhonon, phonon Boltzmann transport with three-phonon scattering and randomly sampled four-phonon processes, after a fit of force constants to given forces (12 atoms, 847 three-phonon q-points): 2.0 min on 16 vCPUs (AMD EPYC).", "Together these used 6.2 vCPU-hours."]}}